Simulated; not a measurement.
{"material": "amorphous Be₀.₆Y₀.₄O₁.₂ on GaN", "family": "amorphous insulators on GaN and silicon carbide", "design": {"channel": "GaN", "host": "Be", "guest": "Y", "share": 0.4, "nitrogen": 0}, "what": "one periodic stack of amorphous Be₀.₆Y₀.₄O₁.₂ and GaN(0001), with two interfaces", "formula": "Be36Ga120Y24H18N120O81", "method": "Quenched from the melt with the learned potential PET-MAD, and partly relaxed in r²SCAN with the channel's inner planes held. The barriers use this stack's line-up, HSE06 edges for the channel, and dielectric-dependent PBE0 edges for the vibrating glass. The channel is two mirrored halves, whose backs are capped with hydrogen and face each other across a gap.", "check_against_measurements": {"summary": "Barriers for holes were compared with 18 photoemission values from three groups, mostly of simple oxides on GaN. A change of insulator within one group's values was 0.63 eV off, against 1.03 eV for predicting no change, but among the metal oxides alone it was hardly better than predicting no change. Barriers for electrons failed the same check (1.6 eV off, no better than no change), and oxynitrides, the interface's own dipole and the other properties are unchecked.", "properties": {"barrier for holes": {"bar": "missed, with an error in a change of 0.63 eV, where 0.5 was allowed and predicting no change gives 1.03", "least_change_taken_as_resolved": "0.65 eV"}}, "failed": {"barrier for electrons": "an error in a change of 1.63 eV, against a bar of 0.50 and 1.60 for predicting no change"}}, "known_limit": "Against 12 measured cases on GaN and SiC, ten of this method's conduction edges were within about 0.8 eV, as often high as low. MgO's was about 3 eV too low, and that of an oxide of Al and Ti 1.5 eV too high. So a change in the barrier for electrons between insulators was no better than predicting none.", "caveats": ["By our own rule, a cell is partly crystallised if its cations' strongest Bragg peak is over half a perfect crystal's. Glassy ones have 0.15 to 0.4 of it, and some lie between.", "The hybrid's gaps of these glasses can miss those of real films by about 2 eV either way. Silica's is 9.9 eV against a measured 8.9 (Afanas'ev and Stesmans, 2000), and MgO's barriers on GaN are 2.3 eV for holes and 0.1 for electrons, against a measured 1.2 and 2.8 (Supardan and colleagues, 2019)."], "quench_ps": 13.8, "partly_crystallised": false, "strongest_bragg_peak_of_the_cations": 0.127, "barriers_ev": {"electrons": 2.347, "holes": 1.212}, "r2scan_gap_at_one_k_point_ev": 2.315, "largest_force_left_ev_angstrom": 0.081, "structure_from_learned_potential": {"lattice_angstrom": [[9.567, 5.524, 0.0], [-9.567, 5.524, 0.0], [0.0, 0.0, 46.127]], "sites_fractional": [["Ga", 0.0002, 0.4978, 0.6008], ["Ga", 0.1677, 0.8301, 0.6096], ["Ga", 0.9997, 0.9953, 0.606], ["Ga", 0.1651, 0.3228, 0.6096], ["Ga", 0.3305, 0.6552, 0.6076], ["Ga", 0.3328, 0.1665, 0.6089], ["Ga", 0.5043, 0.5039, 0.606], ["Ga", 0.6719, 0.831, 0.6108], ["Ga", 0.5002, 0.9973, 0.6112], ["Ga", 0.6604, 0.3225, 0.6114], ["Ga", 0.8359, 0.6671, 0.6087], ["Ga", 0.8311, 0.1595, 0.6075], ["N", 0.1679, 0.6646, 0.5936], ["N", 0.3345, 0.9979, 0.5957], ["N", 0.1656, 0.1618, 0.593], ["N", 0.3293, 0.4892, 0.5938], ["N", 0.5008, 0.8289, 0.5968], ["N", 0.5027, 0.3332, 0.595], ["N", 0.6725, 0.6693, 0.5932], ["N", 0.8323, 0.995, 0.5934], ["N", 0.6648, 0.1621, 0.595], ["N", 0.829, 0.4931, 0.5961], ["N", 0.0032, 0.829, 0.594], ["N", 0.0003, 0.3299, 0.5949], ["Ga", 0.1687, 0.6687, 0.5511], ["Ga", 0.3339, 0.0001, 0.553], ["Ga", 0.1671, 0.1663, 0.5516], ["Ga", 0.3325, 0.498, 0.5518], ["Ga", 0.5015, 0.8338, 0.5533], ["Ga", 0.5002, 0.3329, 0.5525], ["Ga", 0.6677, 0.6683, 0.5517], ["Ga", 0.8326, 0.9983, 0.5517], ["Ga", 0.6656, 0.1659, 0.5526], ["Ga", 0.8301, 0.4989, 0.5519], ["Ga", 0.0007, 0.8328, 0.5519], ["Ga", 0.0004, 0.3309, 0.5514], ["N", 0.0, 0.5, 0.5381], ["N", 0.1667, 0.8333, 0.5381], ["N", 0.0, 0.0, 0.5381], ["N", 0.1667, 0.3333, 0.5381], ["N", 0.3333, 0.6667, 0.5381], ["N", 0.3333, 0.1667, 0.5381], ["N", 0.5, 0.5, 0.5381], ["N", 0.6667, 0.8333, 0.5381], ["N", 0.5, 0.0, 0.5381], ["N", 0.6667, 0.3333, 0.5381], ["N", 0.8333, 0.6667, 0.5381], ["N", 0.8333, 0.1667, 0.5381], ["Ga", 0.0, 0.5, 0.4957], ["Ga", 0.1667, 0.8333, 0.4957], ["Ga", 0.0, 0.0, 0.4957], ["Ga", 0.1667, 0.3333, 0.4957], ["Ga", 0.3333, 0.6667, 0.4957], ["Ga", 0.3333, 0.1667, 0.4957], ["Ga", 0.5, 0.5, 0.4957], ["Ga", 0.6667, 0.8333, 0.4957], ["Ga", 0.5, 0.0, 0.4957], ["Ga", 0.6667, 0.3333, 0.4957], ["Ga", 0.8333, 0.6667, 0.4957], ["Ga", 0.8333, 0.1667, 0.4957], ["N", 0.1667, 0.6667, 0.4818], ["N", 0.3333, 1.0, 0.4818], ["N", 0.1667, 0.1667, 0.4818], ["N", 0.3333, 0.5, 0.4818], ["N", 0.5, 0.8333, 0.4818], ["N", 0.5, 0.3333, 0.4818], ["N", 0.6667, 0.6667, 0.4818], ["N", 0.8333, 1.0, 0.4818], ["N", 0.6667, 0.1667, 0.4818], ["N", 0.8333, 0.5, 0.4818], ["N", 0.0, 0.8333, 0.4818], ["N", 1.0, 0.3333, 0.4818], ["Ga", 0.1667, 0.6667, 0.4394], ["Ga", 0.3333, 1.0, 0.4394], ["Ga", 0.1667, 0.1667, 0.4394], ["Ga", 0.3333, 0.5, 0.4394], ["Ga", 0.5, 0.8333, 0.4394], ["Ga", 0.5, 0.3333, 0.4394], ["Ga", 0.6667, 0.6667, 0.4394], ["Ga", 0.8333, 1.0, 0.4394], ["Ga", 0.6667, 0.1667, 0.4394], ["Ga", 0.8333, 0.5, 0.4394], ["Ga", 0.0, 0.8333, 0.4394], ["Ga", 1.0, 0.3333, 0.4394], ["N", 0.0, 0.5, 0.4255], ["N", 0.1667, 0.8333, 0.4255], ["N", 0.0, 0.0, 0.4255], ["N", 0.1667, 0.3333, 0.4255], ["N", 0.3333, 0.6667, 0.4255], ["N", 0.3333, 0.1667, 0.4255], ["N", 0.5, 0.5, 0.4255], ["N", 0.6667, 0.8333, 0.4255], ["N", 0.5, 0.0, 0.4255], ["N", 0.6667, 0.3333, 0.4255], ["N", 0.8333, 0.6667, 0.4255], ["N", 0.8333, 0.1667, 0.4255], ["Ga", 0.0, 0.5, 0.383], ["Ga", 0.1667, 0.8333, 0.383], ["Ga", 0.0, 0.0, 0.383], ["Ga", 0.1667, 0.3333, 0.383], ["Ga", 0.3333, 0.6667, 0.383], ["Ga", 0.3333, 0.1667, 0.383], ["Ga", 0.5, 0.5, 0.383], ["Ga", 0.6667, 0.8333, 0.383], ["Ga", 0.5, 0.0, 0.383], ["Ga", 0.6667, 0.3333, 0.383], ["Ga", 0.8333, 0.6667, 0.383], ["Ga", 0.8333, 0.1667, 0.383], ["N", 0.1667, 0.6667, 0.3692], ["N", 0.3333, 1.0, 0.3692], ["N", 0.1667, 0.1667, 0.3692], ["N", 0.3333, 0.5, 0.3692], ["N", 0.5, 0.8333, 0.3692], ["N", 0.5, 0.3333, 0.3692], ["N", 0.6667, 0.6667, 0.3692], ["N", 0.8333, 1.0, 0.3692], ["N", 0.6667, 0.1667, 0.3692], ["N", 0.8333, 0.5, 0.3692], ["N", 0.0, 0.8333, 0.3692], ["N", 1.0, 0.3333, 0.3692], ["H", 0.3333, 1.0, 0.3471], ["H", 0.1667, 0.1667, 0.3471], ["H", 0.3333, 0.5, 0.3471], ["H", 0.5, 0.8333, 0.3471], ["H", 0.6667, 0.6667, 0.3471], ["H", 0.6667, 0.1667, 0.3471], ["H", 0.8333, 0.5, 0.3471], ["H", 0.0, 0.8333, 0.3471], ["H", 1.0, 0.3333, 0.3471], ["Ga", 0.0051, 0.5097, 0.9991], ["Ga", 0.1743, 0.8349, 0.0008], ["Ga", 0.0104, 0.0064, 0.0002], ["Ga", 0.1773, 0.3384, 0.9978], ["Ga", 0.3362, 0.6694, 0.0004], ["Ga", 0.3383, 0.1671, 0.9999], ["Ga", 0.5025, 0.5057, 0.0005], ["Ga", 0.6702, 0.8403, 0.9983], ["Ga", 0.5022, 0.0025, 0.0018], ["Ga", 0.6763, 0.3357, 0.9985], ["Ga", 0.8336, 0.6693, 0.0005], ["Ga", 0.8374, 0.1693, 0.0073], ["N", 0.1711, 0.6686, 0.0152], ["N", 0.3378, 0.0029, 0.0153], ["N", 0.1737, 0.173, 0.014], ["N", 0.3361, 0.5029, 0.0145], ["N", 0.5034, 0.8354, 0.0138], ["N", 0.5075, 0.3369, 0.0121], ["N", 0.6693, 0.6745, 0.014], ["N", 0.8399, 0.0028, 0.0142], ["N", 0.6712, 0.1701, 0.0155], ["N", 0.8361, 0.5034, 0.0138], ["N", 0.0043, 0.8351, 0.013], ["N", 0.0068, 0.3391, 0.0116], ["Ga", 0.1677, 0.6672, 0.0566], ["Ga", 0.3335, 0.0003, 0.0569], ["Ga", 0.168, 0.1679, 0.056], ["Ga", 0.3337, 0.5004, 0.0563], ["Ga", 0.5003, 0.8329, 0.0561], ["Ga", 0.5011, 0.3337, 0.0554], ["Ga", 0.6668, 0.6678, 0.0561], ["Ga", 0.8337, 0.9981, 0.057], ["Ga", 0.6657, 0.1674, 0.0575], ["Ga", 0.8335, 0.5002, 0.056], ["Ga", 0.0007, 0.8332, 0.0559], ["Ga", 0.0036, 0.3366, 0.0562], ["N", 0.0, 0.5, 0.0702], ["N", 0.1667, 0.8333, 0.0702], ["N", 0.0, 0.0, 0.0702], ["N", 0.1667, 0.3333, 0.0702], ["N", 0.3333, 0.6667, 0.0702], ["N", 0.3333, 0.1667, 0.0702], ["N", 0.5, 0.5, 0.0702], ["N", 0.6667, 0.8333, 0.0702], ["N", 0.5, 0.0, 0.0702], ["N", 0.6667, 0.3333, 0.0702], ["N", 0.8333, 0.6667, 0.0702], ["N", 0.8333, 0.1667, 0.0702], ["Ga", 0.0, 0.5, 0.1126], ["Ga", 0.1667, 0.8333, 0.1126], ["Ga", 0.0, 0.0, 0.1126], ["Ga", 0.1667, 0.3333, 0.1126], ["Ga", 0.3333, 0.6667, 0.1126], ["Ga", 0.3333, 0.1667, 0.1126], ["Ga", 0.5, 0.5, 0.1126], ["Ga", 0.6667, 0.8333, 0.1126], ["Ga", 0.5, 0.0, 0.1126], ["Ga", 0.6667, 0.3333, 0.1126], ["Ga", 0.8333, 0.6667, 0.1126], ["Ga", 0.8333, 0.1667, 0.1126], ["N", 0.1667, 0.6667, 0.1265], ["N", 0.3333, 1.0, 0.1265], ["N", 0.1667, 0.1667, 0.1265], ["N", 0.3333, 0.5, 0.1265], ["N", 0.5, 0.8333, 0.1265], ["N", 0.5, 0.3333, 0.1265], ["N", 0.6667, 0.6667, 0.1265], ["N", 0.8333, 1.0, 0.1265], ["N", 0.6667, 0.1667, 0.1265], ["N", 0.8333, 0.5, 0.1265], ["N", 0.0, 0.8333, 0.1265], ["N", 1.0, 0.3333, 0.1265], ["Ga", 0.1667, 0.6667, 0.1689], ["Ga", 0.3333, 1.0, 0.1689], ["Ga", 0.1667, 0.1667, 0.1689], ["Ga", 0.3333, 0.5, 0.1689], ["Ga", 0.5, 0.8333, 0.1689], ["Ga", 0.5, 0.3333, 0.1689], ["Ga", 0.6667, 0.6667, 0.1689], ["Ga", 0.8333, 1.0, 0.1689], ["Ga", 0.6667, 0.1667, 0.1689], ["Ga", 0.8333, 0.5, 0.1689], ["Ga", 0.0, 0.8333, 0.1689], ["Ga", 1.0, 0.3333, 0.1689], ["N", 0.0, 0.5, 0.1828], ["N", 0.1667, 0.8333, 0.1828], ["N", 0.0, 0.0, 0.1828], ["N", 0.1667, 0.3333, 0.1828], ["N", 0.3333, 0.6667, 0.1828], ["N", 0.3333, 0.1667, 0.1828], ["N", 0.5, 0.5, 0.1828], ["N", 0.6667, 0.8333, 0.1828], ["N", 0.5, 0.0, 0.1828], ["N", 0.6667, 0.3333, 0.1828], ["N", 0.8333, 0.6667, 0.1828], ["N", 0.8333, 0.1667, 0.1828], ["Ga", 0.0, 0.5, 0.2252], ["Ga", 0.1667, 0.8333, 0.2252], ["Ga", 0.0, 0.0, 0.2252], ["Ga", 0.1667, 0.3333, 0.2252], ["Ga", 0.3333, 0.6667, 0.2252], ["Ga", 0.3333, 0.1667, 0.2252], ["Ga", 0.5, 0.5, 0.2252], ["Ga", 0.6667, 0.8333, 0.2252], ["Ga", 0.5, 0.0, 0.2252], ["Ga", 0.6667, 0.3333, 0.2252], ["Ga", 0.8333, 0.6667, 0.2252], ["Ga", 0.8333, 0.1667, 0.2252], ["N", 0.1667, 0.6667, 0.2391], ["N", 0.3333, 1.0, 0.2391], ["N", 0.1667, 0.1667, 0.2391], ["N", 0.3333, 0.5, 0.2391], ["N", 0.5, 0.8333, 0.2391], ["N", 0.5, 0.3333, 0.2391], ["N", 0.6667, 0.6667, 0.2391], ["N", 0.8333, 1.0, 0.2391], ["N", 0.6667, 0.1667, 0.2391], ["N", 0.8333, 0.5, 0.2391], ["N", 0.0, 0.8333, 0.2391], ["N", 1.0, 0.3333, 0.2391], ["H", 0.3333, 1.0, 0.2612], ["H", 0.1667, 0.1667, 0.2612], ["H", 0.3333, 0.5, 0.2612], ["H", 0.5, 0.8333, 0.2612], ["H", 0.6667, 0.6667, 0.2612], ["H", 0.6667, 0.1667, 0.2612], ["H", 0.8333, 0.5, 0.2612], ["H", 0.0, 0.8333, 0.2612], ["H", 1.0, 0.3333, 0.2612], ["Be", 0.6124, 0.8384, 0.899], ["O", 0.3316, 0.6268, 0.8142], ["O", 0.0249, 0.562, 0.961], ["O", 0.4988, 0.8471, 0.918], ["Y", 0.8767, 0.7511, 0.7617], ["Be", 0.6421, 0.576, 0.7242], ["O", 0.3139, 0.646, 0.9604], ["O", 0.4056, 0.6675, 0.7617], ["Be", 0.0096, 0.0587, 0.8685], ["O", 0.2149, 0.8361, 0.9617], ["Be", 0.3891, 0.2452, 0.7368], ["O", 0.7606, 0.248, 0.8555], ["Be", 0.2437, 0.5375, 0.8404], ["O", 0.6862, 0.7536, 0.8993], ["O", 0.7167, 0.6051, 0.8003], ["O", 0.2208, 0.3943, 0.8475], ["Y", 0.5976, 0.4058, 0.7742], ["O", 0.9733, 0.1501, 0.8502], ["O", 0.6587, 0.6115, 0.6912], ["O", 0.2374, 0.9955, 0.915], ["Be", 0.1871, 0.3655, 0.674], ["Y", 0.1867, 0.1733, 0.9308], ["Be", 0.1192, 0.5584, 0.8931], ["Be", 0.6483, 0.1705, 0.9481], ["Y", 0.3428, 0.5175, 0.7243], ["O", 0.9225, 0.8495, 0.719], ["Y", 0.5001, 0.4947, 0.8953], ["O", 0.9665, 0.4324, 0.896], ["O", 0.5572, 0.5377, 0.8494], ["O", 0.6488, 0.8702, 0.7841], ["O", 0.2203, 0.355, 0.9584], ["O", 0.5392, 0.0286, 0.9631], ["O", 0.6587, 0.4907, 0.9204], ["O", 0.213, 0.6334, 0.7139], ["O", 0.9318, 0.4466, 0.7174], ["Be", 0.4163, 0.5839, 0.6636], ["O", 0.1597, 0.5918, 0.8594], ["O", 0.2363, 0.2108, 0.7508], ["Be", 0.6435, 0.5547, 0.9485], ["O", 0.7502, 0.3363, 0.758], ["Y", 0.5545, 0.1331, 0.8368], ["O", 0.4201, 0.9072, 0.7841], ["O", 0.5333, 0.558, 0.6445], ["O", 0.1944, 0.4245, 0.7653], ["O", 0.2001, 0.6751, 0.9156], ["Y", 0.3014, 0.8064, 0.7449], ["Be", 0.1785, 0.6779, 0.9499], ["O", 0.7954, 0.6577, 0.9607], ["O", 0.6592, 0.9685, 0.8784], ["Y", 0.8642, 0.2338, 0.688], ["Y", 0.614, 0.1125, 0.7491], ["Be", 0.3708, 0.1143, 0.8953], ["O", 0.305, 0.0796, 0.8318], ["O", 0.4434, 0.1777, 0.7636], ["O", 0.7178, 0.3202, 0.9599], ["O", 0.3569, 0.2524, 0.8912], ["O", 0.461, 0.6967, 0.6891], ["Be", 0.1564, 0.1364, 0.6585], ["O", 0.0372, 0.9508, 0.8537], ["Y", 0.6756, 0.8294, 0.7023], ["Y", 0.3339, 0.798, 0.6741], ["O", 0.3151, 0.1887, 0.6475], ["Be", 0.1293, 0.847, 0.9004], ["O", 0.6304, 0.2869, 0.6513], ["O", 0.4819, 0.0807, 0.8848], ["O", 0.4909, 0.4246, 0.7319], ["Y", 0.924, 0.4476, 0.8401], ["O", 0.9838, 0.3083, 0.8114], ["Be", 0.5983, 0.9453, 0.9447], ["Be", 0.3549, 0.6935, 0.9233], ["Be", 0.5683, 0.9441, 0.7975], ["O", 0.4037, 0.4434, 0.7918], ["Be", 0.088, 0.2738, 0.8296], ["O", 0.3404, 0.4329, 0.6807], ["O", 0.1163, 0.8088, 0.7699], ["O", 0.647, 0.7085, 0.7429], ["Be", 0.1815, 0.961, 0.8501], ["Y", 0.0128, 0.8377, 0.6768], ["O", 0.1263, 0.2701, 0.6483], ["Be", 0.8563, 0.0063, 0.6576], ["Y", 0.8379, 0.7555, 0.8641], ["O", 0.965, 0.7581, 0.9076], ["O", 0.4076, 0.1898, 0.7068], ["O", 0.8133, 0.5591, 0.8507], ["O", 0.0988, 0.3705, 0.6995], ["Y", 0.86, 0.1905, 0.8875], ["O", 0.8334, 0.6749, 0.6482], ["O", 0.1599, 0.8031, 0.649], ["Y", 0.3596, 0.312, 0.8349], ["Be", 0.1921, 0.7419, 0.8511], ["Be", 0.6735, 0.5028, 0.8319], ["O", 0.8657, 0.0399, 0.6927], ["O", 0.6737, 0.1054, 0.7984], ["Be", 0.6896, 0.661, 0.6587], ["Be", 0.637, 0.903, 0.8484], ["Be", 0.2732, 0.9811, 0.9474], ["O", 0.6522, 0.1579, 0.699], ["O", 0.9867, 0.5553, 0.7961], ["Be", 0.8118, 0.4474, 0.7336], ["O", 0.6913, 0.1096, 0.9225], ["O", 0.3198, 0.1273, 0.961], ["Be", 0.3441, 0.5133, 0.9488], ["Be", 0.3602, 0.796, 0.8116], ["O", 0.0208, 0.0181, 0.9606], ["O", 0.9841, 0.0643, 0.9023], ["Y", 0.8635, 0.0626, 0.7996], ["O", 0.6912, 0.8865, 0.9591], ["Y", 0.0168, 0.0764, 0.7297], ["O", 0.1829, 0.8464, 0.8696], ["O", 0.825, 0.1289, 0.6461], ["Be", 0.5859, 0.141, 0.668], ["O", 0.762, 0.5509, 0.738], ["O", 0.8846, 0.1574, 0.7528], ["O", 0.9812, 0.9724, 0.7754], ["O", 0.2121, 0.779, 0.8193], ["O", 0.3652, 0.5576, 0.9151], ["Be", 0.0815, 0.4979, 0.7085], ["Be", 0.3201, 0.5436, 0.7839], ["O", 0.4951, 0.9974, 0.6518], ["Y", 0.9725, 0.3774, 0.7688], ["O", 0.3057, 0.6165, 0.6462], ["Be", 0.5638, 0.7898, 0.7554], ["Be", 0.5621, 0.0129, 0.8988], ["O", 0.5084, 0.8841, 0.8312], ["Be", 0.0986, 0.708, 0.7957], ["Y", 0.5673, 0.6749, 0.8101], ["O", 0.1476, 0.0673, 0.6907], ["O", 0.5013, 0.5284, 0.9605], ["Y", 0.2157, 0.0456, 0.7854], ["Y", 0.8596, 0.8614, 0.9337], ["Y", 0.4946, 0.362, 0.6767], ["Be", 0.2784, 0.0539, 0.6998], ["O", 0.5496, 0.8959, 0.7323], ["O", 0.7345, 0.8523, 0.8374], ["O", 0.578, 0.3391, 0.8223], ["O", 0.2604, 0.9073, 0.7063], ["O", 0.0008, 0.9991, 0.6464], ["O", 0.7186, 0.8406, 0.6511], ["Be", 0.2414, 0.3148, 0.7774], ["O", 0.1688, 0.2148, 0.8056], ["Y", 0.8702, 0.5246, 0.9273]]}, "structure_after_r2scan": {"lattice_angstrom": [[9.567, 5.524, 0.0], [-9.567, 5.524, 0.0], [0.0, 0.0, 46.127]], "sites_fractional": [["Ga", 0.9992, 0.4983, 0.6012], ["Ga", 0.1644, 0.8298, 0.6095], ["Ga", 0.9969, 0.9953, 0.6061], ["Ga", 0.1629, 0.3226, 0.6091], ["Ga", 0.3281, 0.6551, 0.6074], ["Ga", 0.3301, 0.1659, 0.6093], ["Ga", 0.5014, 0.5037, 0.6061], ["Ga", 0.6694, 0.8307, 0.6107], ["Ga", 0.4973, 0.9965, 0.611], ["Ga", 0.6572, 0.322, 0.6114], ["Ga", 0.833, 0.6664, 0.6089], ["Ga", 0.829, 0.1602, 0.6079], ["N", 0.1661, 0.6651, 0.5934], ["N", 0.3321, 0.9978, 0.5957], ["N", 0.1635, 0.1611, 0.593], ["N", 0.3274, 0.4895, 0.5935], ["N", 0.4989, 0.8286, 0.5966], ["N", 0.4998, 0.3329, 0.5951], ["N", 0.6701, 0.669, 0.5932], ["N", 0.83, 0.9957, 0.5935], ["N", 0.6626, 0.162, 0.5951], ["N", 0.8273, 0.4929, 0.5962], ["N", 0.0, 0.8289, 0.594], ["N", 0.9981, 0.3298, 0.5947], ["Ga", 0.1684, 0.6687, 0.5511], ["Ga", 0.3336, 0.0002, 0.5531], ["Ga", 0.1669, 0.1661, 0.5517], ["Ga", 0.3323, 0.4981, 0.5518], ["Ga", 0.5013, 0.8339, 0.5533], ["Ga", 0.4998, 0.3329, 0.5527], ["Ga", 0.6676, 0.6683, 0.5518], ["Ga", 0.8323, 0.9986, 0.5519], ["Ga", 0.6654, 0.1659, 0.5528], ["Ga", 0.8299, 0.4989, 0.5522], ["Ga", 0.0004, 0.8329, 0.5521], ["Ga", 0.0001, 0.331, 0.5516], ["N", 0.0, 0.5, 0.5381], ["N", 0.1667, 0.8333, 0.5381], ["N", 0.0, 0.0, 0.5381], ["N", 0.1667, 0.3333, 0.5381], ["N", 0.3333, 0.6667, 0.5381], ["N", 0.3333, 0.1667, 0.5381], ["N", 0.5, 0.5, 0.5381], ["N", 0.6667, 0.8333, 0.5381], ["N", 0.5, 0.0, 0.5381], ["N", 0.6667, 0.3333, 0.5381], ["N", 0.8333, 0.6667, 0.5381], ["N", 0.8333, 0.1667, 0.5381], ["Ga", 0.0, 0.5, 0.4957], ["Ga", 0.1667, 0.8333, 0.4957], ["Ga", 0.0, 0.0, 0.4957], ["Ga", 0.1667, 0.3333, 0.4957], ["Ga", 0.3333, 0.6667, 0.4957], ["Ga", 0.3333, 0.1667, 0.4957], ["Ga", 0.5, 0.5, 0.4957], ["Ga", 0.6667, 0.8333, 0.4957], ["Ga", 0.5, 0.0, 0.4957], ["Ga", 0.6667, 0.3333, 0.4957], ["Ga", 0.8333, 0.6667, 0.4957], ["Ga", 0.8333, 0.1667, 0.4957], ["N", 0.1667, 0.6667, 0.4818], ["N", 0.3333, 1.0, 0.4818], ["N", 0.1667, 0.1667, 0.4818], ["N", 0.3333, 0.5, 0.4818], ["N", 0.5, 0.8333, 0.4818], ["N", 0.5, 0.3333, 0.4818], ["N", 0.6667, 0.6667, 0.4818], ["N", 0.8333, 1.0, 0.4818], ["N", 0.6667, 0.1667, 0.4818], ["N", 0.8333, 0.5, 0.4818], ["N", 0.0, 0.8333, 0.4818], ["N", 1.0, 0.3333, 0.4818], ["Ga", 0.1667, 0.6667, 0.4394], ["Ga", 0.3333, 1.0, 0.4394], ["Ga", 0.1667, 0.1667, 0.4394], ["Ga", 0.3333, 0.5, 0.4394], ["Ga", 0.5, 0.8333, 0.4394], ["Ga", 0.5, 0.3333, 0.4394], ["Ga", 0.6667, 0.6667, 0.4394], ["Ga", 0.8333, 1.0, 0.4394], ["Ga", 0.6667, 0.1667, 0.4394], ["Ga", 0.8333, 0.5, 0.4394], ["Ga", 0.0, 0.8333, 0.4394], ["Ga", 1.0, 0.3333, 0.4394], ["N", 0.0, 0.5, 0.4255], ["N", 0.1667, 0.8333, 0.4255], ["N", 0.0, 0.0, 0.4255], ["N", 0.1667, 0.3333, 0.4255], ["N", 0.3333, 0.6667, 0.4255], ["N", 0.3333, 0.1667, 0.4255], ["N", 0.5, 0.5, 0.4255], ["N", 0.6667, 0.8333, 0.4255], ["N", 0.5, 0.0, 0.4255], ["N", 0.6667, 0.3333, 0.4255], ["N", 0.8333, 0.6667, 0.4255], ["N", 0.8333, 0.1667, 0.4255], ["Ga", 0.0, 0.5, 0.383], ["Ga", 0.1667, 0.8333, 0.383], ["Ga", 0.0, 0.0, 0.383], ["Ga", 0.1667, 0.3333, 0.383], ["Ga", 0.3333, 0.6667, 0.383], ["Ga", 0.3333, 0.1667, 0.383], ["Ga", 0.5, 0.5, 0.383], ["Ga", 0.6667, 0.8333, 0.383], ["Ga", 0.5, 0.0, 0.383], ["Ga", 0.6667, 0.3333, 0.383], ["Ga", 0.8333, 0.6667, 0.383], ["Ga", 0.8333, 0.1667, 0.383], ["N", 0.1667, 0.6667, 0.3692], ["N", 0.3333, 1.0, 0.3692], ["N", 0.1667, 0.1667, 0.3692], ["N", 0.3333, 0.5, 0.3692], ["N", 0.5, 0.8333, 0.3692], ["N", 0.5, 0.3333, 0.3692], ["N", 0.6667, 0.6667, 0.3692], ["N", 0.8333, 1.0, 0.3692], ["N", 0.6667, 0.1667, 0.3692], ["N", 0.8333, 0.5, 0.3692], ["N", 0.0, 0.8333, 0.3692], ["N", 1.0, 0.3333, 0.3692], ["H", 0.3333, 1.0, 0.3471], ["H", 0.1667, 0.1667, 0.3471], ["H", 0.3333, 0.5, 0.3471], ["H", 0.5, 0.8333, 0.3471], ["H", 0.6667, 0.6667, 0.3471], ["H", 0.6667, 0.1667, 0.3471], ["H", 0.8333, 0.5, 0.3471], ["H", 0.0, 0.8333, 0.3471], ["H", 1.0, 0.3333, 0.3471], ["Ga", 0.0025, 0.5103, 0.9989], ["Ga", 0.1717, 0.8354, 0.0004], ["Ga", 0.0073, 0.0068, 0.9996], ["Ga", 0.175, 0.3387, 0.9977], ["Ga", 0.3333, 0.6693, 0.0002], ["Ga", 0.3351, 0.1669, 0.9993], ["Ga", 0.5002, 0.5062, 0.0003], ["Ga", 0.6672, 0.8408, 0.9981], ["Ga", 0.5002, 0.003, 0.0018], ["Ga", 0.6738, 0.3359, 0.9983], ["Ga", 0.8309, 0.6698, 0.0001], ["Ga", 0.8356, 0.1697, 0.0069], ["N", 0.169, 0.6695, 0.015], ["N", 0.3354, 0.0032, 0.0151], ["N", 0.1712, 0.1729, 0.0139], ["N", 0.3341, 0.5034, 0.0144], ["N", 0.5008, 0.8355, 0.0137], ["N", 0.5047, 0.3369, 0.0119], ["N", 0.667, 0.6748, 0.014], ["N", 0.8374, 0.003, 0.0141], ["N", 0.6697, 0.1707, 0.0154], ["N", 0.8338, 0.504, 0.0137], ["N", 0.0021, 0.8357, 0.0128], ["N", 0.0049, 0.3399, 0.0117], ["Ga", 0.1674, 0.6674, 0.0565], ["Ga", 0.3331, 0.0003, 0.0566], ["Ga", 0.1677, 0.1679, 0.0558], ["Ga", 0.3335, 0.5005, 0.0562], ["Ga", 0.5, 0.8328, 0.056], ["Ga", 0.5006, 0.3336, 0.0552], ["Ga", 0.6665, 0.6679, 0.056], ["Ga", 0.8336, 0.9982, 0.0567], ["Ga", 0.6656, 0.1675, 0.0574], ["Ga", 0.8332, 0.5004, 0.0558], ["Ga", 0.0004, 0.8333, 0.0557], ["Ga", 0.0033, 0.3366, 0.056], ["N", 0.0, 0.5, 0.0702], ["N", 0.1667, 0.8333, 0.0702], ["N", 0.0, 0.0, 0.0702], ["N", 0.1667, 0.3333, 0.0702], ["N", 0.3333, 0.6667, 0.0702], ["N", 0.3333, 0.1667, 0.0702], ["N", 0.5, 0.5, 0.0702], ["N", 0.6667, 0.8333, 0.0702], ["N", 0.5, 0.0, 0.0702], ["N", 0.6667, 0.3333, 0.0702], ["N", 0.8333, 0.6667, 0.0702], ["N", 0.8333, 0.1667, 0.0702], ["Ga", 0.0, 0.5, 0.1126], ["Ga", 0.1667, 0.8333, 0.1126], ["Ga", 0.0, 0.0, 0.1126], ["Ga", 0.1667, 0.3333, 0.1126], ["Ga", 0.3333, 0.6667, 0.1126], ["Ga", 0.3333, 0.1667, 0.1126], ["Ga", 0.5, 0.5, 0.1126], ["Ga", 0.6667, 0.8333, 0.1126], ["Ga", 0.5, 0.0, 0.1126], ["Ga", 0.6667, 0.3333, 0.1126], ["Ga", 0.8333, 0.6667, 0.1126], ["Ga", 0.8333, 0.1667, 0.1126], ["N", 0.1667, 0.6667, 0.1265], ["N", 0.3333, 1.0, 0.1265], ["N", 0.1667, 0.1667, 0.1265], ["N", 0.3333, 0.5, 0.1265], ["N", 0.5, 0.8333, 0.1265], ["N", 0.5, 0.3333, 0.1265], ["N", 0.6667, 0.6667, 0.1265], ["N", 0.8333, 1.0, 0.1265], ["N", 0.6667, 0.1667, 0.1265], ["N", 0.8333, 0.5, 0.1265], ["N", 0.0, 0.8333, 0.1265], ["N", 1.0, 0.3333, 0.1265], ["Ga", 0.1667, 0.6667, 0.1689], ["Ga", 0.3333, 1.0, 0.1689], ["Ga", 0.1667, 0.1667, 0.1689], ["Ga", 0.3333, 0.5, 0.1689], ["Ga", 0.5, 0.8333, 0.1689], ["Ga", 0.5, 0.3333, 0.1689], ["Ga", 0.6667, 0.6667, 0.1689], ["Ga", 0.8333, 1.0, 0.1689], ["Ga", 0.6667, 0.1667, 0.1689], ["Ga", 0.8333, 0.5, 0.1689], ["Ga", 0.0, 0.8333, 0.1689], ["Ga", 1.0, 0.3333, 0.1689], ["N", 0.0, 0.5, 0.1828], ["N", 0.1667, 0.8333, 0.1828], ["N", 0.0, 0.0, 0.1828], ["N", 0.1667, 0.3333, 0.1828], ["N", 0.3333, 0.6667, 0.1828], ["N", 0.3333, 0.1667, 0.1828], ["N", 0.5, 0.5, 0.1828], ["N", 0.6667, 0.8333, 0.1828], ["N", 0.5, 0.0, 0.1828], ["N", 0.6667, 0.3333, 0.1828], ["N", 0.8333, 0.6667, 0.1828], ["N", 0.8333, 0.1667, 0.1828], ["Ga", 0.0, 0.5, 0.2252], ["Ga", 0.1667, 0.8333, 0.2252], ["Ga", 0.0, 0.0, 0.2252], ["Ga", 0.1667, 0.3333, 0.2252], ["Ga", 0.3333, 0.6667, 0.2252], ["Ga", 0.3333, 0.1667, 0.2252], ["Ga", 0.5, 0.5, 0.2252], ["Ga", 0.6667, 0.8333, 0.2252], ["Ga", 0.5, 0.0, 0.2252], ["Ga", 0.6667, 0.3333, 0.2252], ["Ga", 0.8333, 0.6667, 0.2252], ["Ga", 0.8333, 0.1667, 0.2252], ["N", 0.1667, 0.6667, 0.2391], ["N", 0.3333, 1.0, 0.2391], ["N", 0.1667, 0.1667, 0.2391], ["N", 0.3333, 0.5, 0.2391], ["N", 0.5, 0.8333, 0.2391], ["N", 0.5, 0.3333, 0.2391], ["N", 0.6667, 0.6667, 0.2391], ["N", 0.8333, 1.0, 0.2391], ["N", 0.6667, 0.1667, 0.2391], ["N", 0.8333, 0.5, 0.2391], ["N", 0.0, 0.8333, 0.2391], ["N", 1.0, 0.3333, 0.2391], ["H", 0.3333, 1.0, 0.2612], ["H", 0.1667, 0.1667, 0.2612], ["H", 0.3333, 0.5, 0.2612], ["H", 0.5, 0.8333, 0.2612], ["H", 0.6667, 0.6667, 0.2612], ["H", 0.6667, 0.1667, 0.2612], ["H", 0.8333, 0.5, 0.2612], ["H", 0.0, 0.8333, 0.2612], ["H", 1.0, 0.3333, 0.2612], ["Be", 0.6007, 0.8388, 0.8983], ["O", 0.3156, 0.6266, 0.8134], ["O", 0.0181, 0.5603, 0.9608], ["O", 0.4887, 0.8466, 0.9181], ["Y", 0.8656, 0.7496, 0.7616], ["Be", 0.6304, 0.5771, 0.7242], ["O", 0.3072, 0.6453, 0.9604], ["O", 0.3911, 0.6663, 0.761], ["Be", 0.9962, 0.0593, 0.8678], ["O", 0.2058, 0.8353, 0.9611], ["Be", 0.375, 0.246, 0.7369], ["O", 0.747, 0.2491, 0.855], ["Be", 0.2289, 0.5374, 0.8397], ["O", 0.676, 0.7554, 0.8988], ["O", 0.702, 0.6053, 0.8001], ["O", 0.205, 0.3937, 0.847], ["Y", 0.5843, 0.4066, 0.7739], ["O", 0.9572, 0.1485, 0.8495], ["O", 0.6486, 0.6123, 0.6911], ["O", 0.2235, 0.9953, 0.9146], ["Be", 0.1773, 0.3657, 0.6731], ["Y", 0.1762, 0.1744, 0.93], ["Be", 0.1089, 0.5579, 0.8924], ["Be", 0.6405, 0.1698, 0.9479], ["Y", 0.329, 0.516, 0.7239], ["O", 0.9144, 0.8473, 0.7189], ["Y", 0.4916, 0.4932, 0.8949], ["O", 0.9553, 0.4328, 0.8951], ["O", 0.5412, 0.5373, 0.8488], ["O", 0.6336, 0.8718, 0.7833], ["O", 0.214, 0.356, 0.9583], ["O", 0.5331, 0.0286, 0.9631], ["O", 0.6528, 0.4943, 0.9199], ["O", 0.1984, 0.6323, 0.7134], ["O", 0.9179, 0.4443, 0.7173], ["Be", 0.4069, 0.5825, 0.6634], ["O", 0.1478, 0.5937, 0.8589], ["O", 0.2216, 0.2112, 0.7502], ["Be", 0.6381, 0.5567, 0.9481], ["O", 0.7321, 0.3321, 0.7571], ["Y", 0.5404, 0.1345, 0.8365], ["O", 0.405, 0.9068, 0.7833], ["O", 0.5257, 0.5579, 0.6444], ["O", 0.1786, 0.4242, 0.7648], ["O", 0.1917, 0.6711, 0.9154], ["Y", 0.2839, 0.8033, 0.7445], ["Be", 0.1706, 0.6767, 0.9496], ["O", 0.79, 0.6585, 0.9606], ["O", 0.6441, 0.9676, 0.8777], ["Y", 0.8508, 0.2291, 0.6898], ["Y", 0.591, 0.1101, 0.7487], ["Be", 0.3581, 0.1138, 0.8952], ["O", 0.2912, 0.0812, 0.8315], ["O", 0.4267, 0.1786, 0.7639], ["O", 0.7113, 0.3201, 0.9596], ["O", 0.3453, 0.2521, 0.8913], ["O", 0.4489, 0.6947, 0.6888], ["Be", 0.1503, 0.1364, 0.6584], ["O", 0.0237, 0.951, 0.8531], ["Y", 0.6622, 0.8282, 0.702], ["Y", 0.3239, 0.797, 0.6742], ["O", 0.3089, 0.1845, 0.6478], ["Be", 0.1148, 0.8498, 0.8995], ["O", 0.6214, 0.2859, 0.651], ["O", 0.4694, 0.0806, 0.8849], ["O", 0.4779, 0.4252, 0.7316], ["Y", 0.9094, 0.4491, 0.8397], ["O", 0.9683, 0.3088, 0.8111], ["Be", 0.5892, 0.9439, 0.9446], ["Be", 0.3465, 0.6922, 0.923], ["Be", 0.553, 0.9448, 0.797], ["O", 0.388, 0.4426, 0.7912], ["Be", 0.0725, 0.2732, 0.829], ["O", 0.3307, 0.4318, 0.6805], ["O", 0.1029, 0.8105, 0.7695], ["O", 0.6336, 0.7092, 0.7426], ["Be", 0.1685, 0.9619, 0.8496], ["Y", 0.0044, 0.8376, 0.6769], ["O", 0.1237, 0.2694, 0.6475], ["Be", 0.8498, 0.0072, 0.6578], ["Y", 0.8226, 0.7561, 0.863], ["O", 0.9529, 0.7579, 0.9069], ["O", 0.3977, 0.1899, 0.7073], ["O", 0.7978, 0.5598, 0.8502], ["O", 0.0866, 0.3715, 0.6978], ["Y", 0.8471, 0.191, 0.8868], ["O", 0.8256, 0.6742, 0.6483], ["O", 0.1511, 0.8009, 0.6488], ["Y", 0.3451, 0.3136, 0.8341], ["Be", 0.1799, 0.7433, 0.8507], ["Be", 0.6577, 0.5036, 0.8314], ["O", 0.8551, 0.0359, 0.6927], ["O", 0.6578, 0.106, 0.7979], ["Be", 0.682, 0.6613, 0.6586], ["Be", 0.6208, 0.9024, 0.8476], ["Be", 0.261, 0.9803, 0.9469], ["O", 0.6379, 0.1565, 0.6988], ["O", 0.9702, 0.5568, 0.795], ["Be", 0.7963, 0.4446, 0.7332], ["O", 0.6808, 0.1082, 0.922], ["O", 0.3107, 0.1268, 0.9606], ["Be", 0.3374, 0.5139, 0.9487], ["Be", 0.3449, 0.7969, 0.811], ["O", 0.0118, 0.0185, 0.9602], ["O", 0.9727, 0.0648, 0.9017], ["Y", 0.8481, 0.0619, 0.7988], ["O", 0.6839, 0.8871, 0.959], ["Y", 0.0046, 0.0732, 0.7296], ["O", 0.1707, 0.8478, 0.8692], ["O", 0.822, 0.1329, 0.6467], ["Be", 0.5756, 0.14, 0.6676], ["O", 0.7486, 0.5499, 0.7379], ["O", 0.8738, 0.1584, 0.7515], ["O", 0.9656, 0.971, 0.7751], ["O", 0.1968, 0.7799, 0.8187], ["O", 0.3583, 0.557, 0.9151], ["Be", 0.0673, 0.4956, 0.708], ["Be", 0.3042, 0.5434, 0.7833], ["O", 0.4878, 0.9952, 0.6514], ["Y", 0.9555, 0.3755, 0.7684], ["O", 0.2974, 0.6156, 0.6457], ["Be", 0.5486, 0.7908, 0.7547], ["Be", 0.5503, 0.0132, 0.8986], ["O", 0.4925, 0.8844, 0.8305], ["Be", 0.0836, 0.7091, 0.7952], ["Y", 0.5526, 0.6751, 0.8089], ["O", 0.1383, 0.0685, 0.6907], ["O", 0.4962, 0.5295, 0.9604], ["Y", 0.2007, 0.0461, 0.7854], ["Y", 0.8509, 0.8621, 0.9328], ["Y", 0.4872, 0.3633, 0.6774], ["Be", 0.2687, 0.0552, 0.6996], ["O", 0.5335, 0.8946, 0.7313], ["O", 0.7183, 0.8517, 0.8366], ["O", 0.5642, 0.34, 0.8219], ["O", 0.2501, 0.908, 0.7059], ["O", 0.9941, 0.9994, 0.6463], ["O", 0.7127, 0.8411, 0.6509], ["Be", 0.2253, 0.3146, 0.7769], ["O", 0.1524, 0.2145, 0.805], ["Y", 0.863, 0.5265, 0.927]]}, "definitions": "The barrier for holes is the channel's valence edge less the insulator's, and that for electrons is the insulator's conduction edge less the channel's. By our own rule, the glass's valence edge passes over one filled level for every 20 anions, which in oxides usually puts it 0.2 to 0.7 eV under the highest, and with nitrogen can put it further. Its conduction edge passes over up to as many empty levels that are spread over fewer than ten atoms.", "run_times": ["r²SCAN and HSE06 on the channel's crystal (4 atoms): 11 s on 16 vCPUs (Intel Xeon).", "melt, quench and vibrations of the glass with PET-MAD, 6 runs (121 atoms): 1,148 to 1,803 s each on 4 vCPUs (AMD EPYC, Intel Xeon).", "r²SCAN relaxation of the glass in the DFT code, 6 runs (121 atoms): 194 to 363 s each on 16 vCPUs (Intel Xeon).", "levels of the glass in the DFT code, once with HSE06 and twice with dielectric-dependent PBE0, 6 runs (121 atoms): 228 to 395 s each on 16 vCPUs (Intel Xeon).", "melt and quench of the insulator on the channel with PET-MAD, 10 runs (309 atoms): 752 to 1,524 s each on 16 vCPUs (AMD EPYC, Intel Xeon).", "r²SCAN relaxation of the stack in the DFT code, 10 runs (399 atoms): 554 to 1,122 s each on 16 vCPUs (Intel Xeon)."]}